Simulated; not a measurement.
{"series": "Al(CH3)2ClF*, on the clean faces of conductors", "what_changes": "the face", "about": "These values are gathered from the members' own records, and the series may have further members that aren't given here. A pair of members is compared in the methods that have both. The methods disagree on it if two put it in opposite orders, each by more than any stated margin, and it's otherwise too close to tell if one is within that margin. Signs are counted likewise. A percentage is null where the mean size is within the margin. Agreement between methods doesn't show that they're right.", "quantities": [{"quantity": "the energy of Al(solid) + 2 CH4(g) + HCl(g) + HF(g) → Al(CH3)2ClF* + 2 H2(g), in eV", "methods_and_checks": ["Plane-wave PAW DFT. rev-vdW-DF2 made the structures and vibrations, from starts that learned potentials proposed, and r²SCAN+rVV10, optB88-vdW and RPBE are single points on those structures. optB88-vdW is close kin to rev-vdW-DF2, so their agreement shows little, and RPBE has no dispersion, so it binds large fragments too weakly. A star marks what is adsorbed. Each fragment is alone in its cell on a clean face, where a film that grows is crowded and rough. Energies are electronic, with no zero-point energy unless they say so. Against 9 binding energies of H, O and small molecules on Ru, Rh and Ir, derived from measurements, the mean absolute error was 0.33 eV (29% of the mean size) in rev-vdW-DF2, 0.49 (43%) in r²SCAN+rVV10, 0.33 (29%) in optB88-vdW and 0.29 (25%) in RPBE. In rev-vdW-DF2, all of them were too strong. RPBE's error is mostly that of NH₃ and two alkanes, which it binds too weakly or not at all. In rev-vdW-DF2, 7 differences between them of over 0.2 eV (0.61 on average) were 25% off, and 100% had the right sign. So rev-vdW-DF2 missed our pass mark (0.2 eV and 25%, with differences under 50% off and 85% right in sign). Trends between faces are barely tested. No measured case had a halogen, a precursor or a large ligand, or was on Mo or a compound. In all 26 whole reactions that were checked against tabulated enthalpies (of metal halides, carbonyls and RuO₄), all four methods put the way from the gaseous precursor to the film too far uphill, by a mean 1.6 to 1.9 eV a molecule (47% to 57% of the mean size). Their spread doesn't show this error, and how it's shared among the steps is unknown."], "members": [{"member": "Al₃Ta(110)", "rev-vdW-DF2": -3.29, "r²SCAN+rVV10": -3.39, "optB88-vdW": -3.72, "RPBE": -2.31}, {"member": "Al₃Ti(110)", "rev-vdW-DF2": -2.98, "r²SCAN+rVV10": -3.07, "optB88-vdW": -3.41, "RPBE": -2.0}, {"member": "D0₂₃-ZrAl₃(110)", "rev-vdW-DF2": -3.31, "r²SCAN+rVV10": -3.47, "optB88-vdW": -3.75, "RPBE": -2.31}, {"member": "IrAl(110)", "note": "In DFT 1 of its 5 starts didn't stay whole, and the lowest of those became Al(CH3)ClF* + CH3*, so this minimum may be a high and short-lived one, whose energy is no guide to how strongly the face binds it.", "rev-vdW-DF2": -2.78, "r²SCAN+rVV10": -3.16, "optB88-vdW": -2.94, "RPBE": -1.17}, {"member": "RhAl(110)", "rev-vdW-DF2": -2.69, "r²SCAN+rVV10": -2.96, "optB88-vdW": -3.09, "RPBE": -1.34}, {"member": "RuAl(100)", "rev-vdW-DF2": -3.89, "r²SCAN+rVV10": -4.04, "optB88-vdW": -4.34, "RPBE": -2.88}, {"member": "RuAl(110)", "rev-vdW-DF2": -2.89, "r²SCAN+rVV10": -3.18, "optB88-vdW": -3.07, "RPBE": -1.17}, {"member": "γ-TiAl(110)", "rev-vdW-DF2": -3.01, "r²SCAN+rVV10": -3.13, "optB88-vdW": -3.45, "RPBE": -2.09}], "agreement": {"margin": 0.05, "all methods but RPBE": {"on_each_member's_sign": {"agree": 8, "disagree": 0}, "on_each_pair's_order": {"agree": 19, "disagree": 3, "too_close_to_tell": 6}}, "all methods": {"on_each_member's_sign": {"agree": 8, "disagree": 0}, "on_each_pair's_order": {"agree": 19, "disagree": 4, "too_close_to_tell": 5}}, "r²SCAN+rVV10 against rev-vdW-DF2": {"on_each_member's_sign": {"agree": 8, "disagree": 0}, "on_each_pair's_order": {"agree": 21, "disagree": 2, "too_close_to_tell": 5}, "mean_difference": -0.195, "mean_absolute_difference_as_percent_of_the_mean_size": 6.3, "mean_absolute_difference_in_changes_between_members_as_percent_of_their_mean_size": 28.0}, "optB88-vdW against rev-vdW-DF2": {"on_each_member's_sign": {"agree": 8, "disagree": 0}, "on_each_pair's_order": {"agree": 24, "disagree": 1, "too_close_to_tell": 3}, "mean_difference": -0.366, "mean_absolute_difference_as_percent_of_the_mean_size": 11.8, "mean_absolute_difference_in_changes_between_members_as_percent_of_their_mean_size": 28.1}, "RPBE against rev-vdW-DF2": {"on_each_member's_sign": {"agree": 8, "disagree": 0}, "on_each_pair's_order": {"agree": 23, "disagree": 2, "too_close_to_tell": 3}, "mean_difference": 1.2, "mean_absolute_difference_as_percent_of_the_mean_size": 38.5, "mean_absolute_difference_in_changes_between_members_as_percent_of_their_mean_size": 80.4}}}]}